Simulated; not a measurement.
{"material": "monolayer GeSe on PdTe₂", "family": "contacts to monolayer semiconductors", "design": {"channel": "GeSe", "contact": "PdTe2", "face": null}, "system": "monolayer GeSe on PdTe₂", "channel": "GeSe", "contact": "PdTe₂", "contact_structure": "1T", "contact_face": "(0001)", "method": "One unstrained sheet on a slab of the contact, relaxed in r²SCAN+rVV10 by our DFT code, with 0.1 eV of Gaussian smearing, from a structure that the learned potential PET-MAD had chosen and relaxed. The free sheet's HSE06 band edges, with spin–orbit shifts from r²SCAN in VASP, are placed by the electrostatic potential at the sheet's innermost atoms. The values are the cells' weighted mean.", "check_against_measurements": {"summary": "Against published spectra of 18 monolayers on clean conductors (such as those of Bruix et al.), hole barriers were 0.20 eV off (root mean square, and 0.64 at worst), and the change from one channel to another 0.13 eV off, while three monolayer transistors' electron barriers (Xing et al. and Liu et al.) were 0.16 to 0.63 eV under the calculated ones. The change from one contact to another is much less sure: in those spectra it was 0.23 eV off, no better than predicting no change (0.20), and in devices, mostly of thicker flakes that were calculated as one sheet, it was 0.34 eV off against 0.42, a gain that rests on one laboratory's series, with only 5 of 14 large calculated changes measured at half their size or more. One more measured contact gave no result, as its relaxation didn't settle. A later comparison, with one spectrum each of MoSSe, WSSe, PtTe₂, phosphorene, arsenene and PbI₂ (such as that of Sakano et al.), was worse: their hole barriers were 0.38 eV off (0.73 for phosphorene), and a change of channel 0.41 eV, against 0.73 for predicting none. Beyond those, only the dichalcogenides of Mo and W, PtSe₂, InSe and GaSe were compared. The other properties, the metallic compounds and most of the other contacts weren't.", "properties": {"electron barrier": {"bar": "missed, with an error of 0.23 eV in a change of contact in spectra, against 0.20 for predicting no change, though it met the bar in devices and, over all the spectra, for a change of channel", "least_change_taken_as_resolved": "0.45 eV"}, "hole barrier": {"bar": "missed, with an error of 0.23 eV in a change of contact in spectra, against 0.20 for predicting no change, though it met the bar in devices and, over all the spectra, for a change of channel", "least_change_taken_as_resolved": "0.45 eV"}}, "failed": {"a barrier's change between two contacts, against spectra": "an error in a change of 0.23 eV, against a bar of 0.40 and 0.20 for predicting no change, though it beat that against devices"}}, "limits": "This is an ideal, clean and static contact to an undoped sheet, unlike a metal that is evaporated straight onto one. The free sheet's edges are moved rigidly, which leaves out the contact's screening of the gap and the mixing of their states. Barriers read from transistors can be far lower. Only pure Fe, Co and Ni have spin, and no charge density wave is looked for, though a contact's free top layer can relax into one. The sheet can shift one thin slab's work function by up to about 0.3 eV.", "definitions": "The electron barrier is the sheet's conduction edge less the Fermi level, and the hole barrier the Fermi level less its valence edge. The spacing is between the two facing planes of atoms. The work of separation parts the two without letting either relax.", "free_sheet": {"structure": "puckered", "lattice_A": [3.768, 4.628], "ionisation_energy_eV": 5.114, "electron_affinity_eV": 3.244}, "values": {"electron_barrier_eV": 1.279, "hole_barrier_eV": 0.591, "work_function_of_slab_underside_eV": 4.789, "vacuum_level_change_on_adding_sheet_eV": -0.153, "rigid_work_of_separation_J_per_m2": 0.387, "spacing_between_outer_planes_A": 3.223}, "cells": [{"contact_thickness": "2 layers", "contact_strains": [0.0044, -0.0221], "area_A2": 209.27, "weight": 0.572, "values": {"electron_barrier_eV": 1.29, "hole_barrier_eV": 0.581, "work_function_of_slab_underside_eV": 4.789, "vacuum_level_change_on_adding_sheet_eV": -0.145, "rigid_work_of_separation_J_per_m2": 0.385, "spacing_between_outer_planes_A": 3.238}, "largest_force_eV_per_A": 0.013, "structure_from_learned_potential": {"cell_A": [[7.537, 9.256, 0.0], [-15.073, 9.256, 0.0], [0.0, 0.0, 28.169]], "symbols": ["Ge", "Ge", "Se", "Se", "Ge", "Ge", "Se", "Se", "Ge", "Ge", "Se", "Se", "Ge", "Ge", "Se", "Se", "Ge", "Ge", "Se", "Se", "Ge", "Ge", "Se", "Se", "Ge", "Ge", "Se", "Se", "Ge", "Ge", "Se", "Se", "Ge", "Ge", "Se", "Se", "Ge", "Ge", "Se", "Se", "Ge", "Ge", "Se", "Se", "Ge", "Ge", "Se", "Se", "Te", "Te", "Te", "Te", "Te", "Te", "Te", "Te", "Te", "Te", "Te", "Te", "Te", "Te", "Te", "Pd", "Pd", "Pd", "Pd", "Pd", "Pd", "Pd", "Pd", "Pd", "Pd", "Pd", "Pd", "Pd", "Pd", "Pd", "Te", "Te", "Te", "Te", "Te", "Te", "Te", "Te", "Te", "Te", "Te", "Te", "Te", "Te", "Te", "Te", "Te", "Te", "Te", "Te", "Te", "Te", "Te", "Te", "Te", "Te", "Te", "Te", "Te", "Te", "Pd", "Pd", "Pd", "Pd", "Pd", "Pd", "Pd", "Pd", "Pd", "Pd", "Pd", "Pd", "Pd", "Pd", "Pd", "Te", "Te", "Te", "Te", "Te", "Te", "Te", "Te", "Te", "Te", "Te", "Te", "Te", "Te", "Te"], "positions_A": [[-5.218, 16.766, 18.33], [-3.288, 19.139, 20.96], [-5.175, 17.419, 20.783], [-3.293, 19.759, 18.495], [-1.37, 12.1, 18.364], [0.442, 14.504, 21.004], [-1.417, 12.759, 20.816], [0.472, 15.033, 18.513], [-1.411, 16.776, 18.318], [0.482, 19.112, 20.973], [-1.412, 17.404, 20.775], [0.491, 19.684, 18.5], [-1.371, 21.454, 18.412], [0.492, 23.711, 21.063], [-1.38, 21.982, 20.934], [0.443, 24.267, 18.578], [2.368, 12.186, 18.482], [4.23, 14.506, 21.107], [2.343, 12.776, 20.941], [4.26, 14.98, 18.604], [2.385, 16.739, 18.359], [4.259, 19.082, 21.02], [2.362, 17.371, 20.814], [4.281, 19.629, 18.545], [2.406, 21.38, 18.342], [4.233, 23.738, 20.977], [2.376, 21.997, 20.828], [4.214, 24.313, 18.494], [6.088, 7.46, 18.378], [8.023, 9.884, 20.995], [6.149, 8.148, 20.83], [8.016, 10.546, 18.537], [6.131, 12.277, 18.54], [8.034, 14.48, 21.168], [6.129, 12.774, 21.044], [8.025, 14.954, 18.663], [6.148, 16.705, 18.405], [8.036, 19.075, 21.073], [6.146, 17.353, 20.86], [8.065, 19.651, 18.607], [9.916, 12.265, 18.492], [11.81, 14.448, 21.154], [9.916, 12.74, 21.028], [11.77, 14.958, 18.659], [9.894, 16.694, 18.412], [11.805, 19.106, 21.061], [9.928, 17.372, 20.869], [11.818, 19.753, 18.605], [0.012, -0.133, 15.17], [2.522, 2.986, 15.223], [-1.505, 3.588, 15.224], [-5.516, 4.218, 15.179], [5.072, 6.114, 15.181], [1.019, 6.742, 15.2], [-3.017, 7.346, 15.193], [-7.028, 7.939, 15.178], [-11.038, 8.522, 15.179], [3.514, 9.759, 15.158], [-0.513, 10.414, 15.147], [-4.518, 11.045, 15.153], [-8.528, 11.65, 15.188], [-1.969, 14.099, 15.151], [-5.973, 14.724, 15.153], [0.344, 2.187, 13.827], [2.86, 5.288, 13.844], [-1.165, 5.897, 13.839], [-5.183, 6.516, 13.796], [5.376, 8.366, 13.762], [1.345, 8.984, 13.771], [-2.678, 9.602, 13.772], [-6.693, 10.222, 13.788], [-10.709, 10.834, 13.818], [-3.672, 2.803, 13.8], [-0.144, 12.684, 13.759], [-4.154, 13.308, 13.759], [-8.182, 13.929, 13.798], [-9.194, 7.132, 13.769], [-5.672, 17.002, 13.762], [-1.819, 1.407, 12.414], [0.681, 4.48, 12.457], [-3.33, 5.093, 12.436], [-7.344, 5.716, 12.398], [3.187, 7.549, 12.416], [-0.837, 8.161, 12.411], [-4.856, 8.795, 12.398], [-8.873, 9.429, 12.408], [-12.884, 10.051, 12.422], [1.706, 11.263, 12.392], [-2.315, 11.876, 12.383], [-6.346, 12.503, 12.403], [-10.377, 13.125, 12.44], [-3.826, 15.591, 12.386], [-7.853, 16.201, 12.398], [0.0, 0.0, 9.775], [2.512, 3.085, 9.775], [-1.507, 3.702, 9.775], [-5.527, 4.319, 9.775], [5.024, 6.17, 9.775], [1.005, 6.788, 9.775], [-3.015, 7.405, 9.775], [-7.034, 8.022, 9.775], [-11.054, 8.639, 9.775], [3.517, 9.873, 9.775], [-0.502, 10.49, 9.775], [-4.522, 11.107, 9.775], [-8.542, 11.724, 9.775], [-2.01, 14.192, 9.775], [-6.029, 14.809, 9.775], [0.335, 2.262, 8.402], [2.847, 5.348, 8.402], [-1.172, 5.965, 8.402], [-5.192, 6.582, 8.402], [5.359, 8.433, 8.402], [1.34, 9.05, 8.402], [-2.68, 9.667, 8.402], [-6.699, 10.284, 8.402], [-10.719, 10.901, 8.402], [-3.685, 2.88, 8.402], [-0.168, 12.752, 8.402], [-4.187, 13.369, 8.402], [-8.206, 13.986, 8.402], [-9.211, 7.199, 8.402], [-5.694, 17.072, 8.402], [-1.842, 1.44, 7.0], [0.67, 4.525, 7.0], [-3.35, 5.142, 7.0], [-7.369, 5.759, 7.0], [3.182, 7.61, 7.0], [-0.837, 8.227, 7.0], [-4.857, 8.844, 7.0], [-8.876, 9.461, 7.0], [-12.896, 10.078, 7.0], [1.675, 11.313, 7.0], [-2.345, 11.93, 7.0], [-6.364, 12.547, 7.0], [-10.384, 13.164, 7.0], [-3.852, 15.632, 7.0], [-7.872, 16.249, 7.0]]}, "structure_after_dft": {"cell_A": [[7.537, 9.256, 0.0], [-15.073, 9.256, 0.0], [0.0, 0.0, 28.169]], "symbols": ["Ge", "Ge", "Se", "Se", "Ge", "Ge", "Se", "Se", "Ge", "Ge", "Se", "Se", "Ge", "Ge", "Se", "Se", "Ge", "Ge", "Se", "Se", "Ge", "Ge", "Se", "Se", "Ge", "Ge", "Se", "Se", "Ge", "Ge", "Se", "Se", "Ge", "Ge", "Se", "Se", "Ge", "Ge", "Se", "Se", "Ge", "Ge", "Se", "Se", "Ge", "Ge", "Se", "Se", "Te", "Te", "Te", "Te", "Te", "Te", "Te", "Te", "Te", "Te", "Te", "Te", "Te", "Te", "Te", "Pd", "Pd", "Pd", "Pd", "Pd", "Pd", "Pd", "Pd", "Pd", "Pd", "Pd", "Pd", "Pd", "Pd", "Pd", "Te", "Te", "Te", "Te", "Te", "Te", "Te", "Te", "Te", "Te", "Te", "Te", "Te", "Te", "Te", "Te", "Te", "Te", "Te", "Te", "Te", "Te", "Te", "Te", "Te", "Te", "Te", "Te", "Te", "Te", "Pd", "Pd", "Pd", "Pd", "Pd", "Pd", "Pd", "Pd", "Pd", "Pd", "Pd", "Pd", "Pd", "Pd", "Pd", "Te", "Te", "Te", "Te", "Te", "Te", "Te", "Te", "Te", "Te", "Te", "Te", "Te", "Te", "Te"], "positions_A": [[-5.234, 16.793, 18.25], [-3.275, 19.144, 20.86], [-5.164, 17.424, 20.714], [-3.293, 19.751, 18.402], [-1.368, 12.09, 18.238], [0.438, 14.516, 20.872], [-1.421, 12.771, 20.691], [0.468, 15.051, 18.387], [-1.424, 16.796, 18.201], [0.492, 19.118, 20.847], [-1.404, 17.412, 20.67], [0.49, 19.681, 18.38], [-1.38, 21.456, 18.314], [0.495, 23.696, 20.988], [-1.382, 21.975, 20.859], [0.44, 24.293, 18.517], [2.374, 12.147, 18.368], [4.223, 14.521, 20.978], [2.333, 12.799, 20.818], [4.265, 14.996, 18.476], [2.39, 16.751, 18.219], [4.254, 19.082, 20.911], [2.363, 17.376, 20.691], [4.278, 19.627, 18.439], [2.402, 21.382, 18.223], [4.229, 23.735, 20.876], [2.374, 21.992, 20.724], [4.203, 24.335, 18.407], [6.086, 7.486, 18.322], [8.031, 9.879, 20.939], [6.154, 8.143, 20.789], [8.022, 10.52, 18.488], [6.126, 12.24, 18.463], [8.032, 14.485, 21.078], [6.117, 12.793, 20.962], [8.034, 14.966, 18.572], [6.166, 16.712, 18.297], [8.025, 19.068, 20.999], [6.139, 17.353, 20.769], [8.06, 19.634, 18.532], [9.907, 12.256, 18.426], [11.817, 14.441, 21.086], [9.911, 12.748, 20.971], [11.777, 14.979, 18.597], [9.905, 16.706, 18.35], [11.801, 19.094, 21.016], [9.921, 17.364, 20.821], [11.818, 19.714, 18.56], [0.011, -0.141, 15.155], [2.533, 2.975, 15.199], [-1.492, 3.583, 15.203], [-5.508, 4.206, 15.166], [5.07, 6.085, 15.153], [1.028, 6.716, 15.165], [-3.004, 7.331, 15.16], [-7.02, 7.926, 15.158], [-11.037, 8.51, 15.16], [3.512, 9.75, 15.142], [-0.506, 10.393, 15.125], [-4.509, 11.02, 15.123], [-8.518, 11.632, 15.155], [-1.971, 14.076, 15.132], [-5.978, 14.702, 15.129], [0.352, 2.171, 13.791], [2.868, 5.271, 13.786], [-1.156, 5.884, 13.787], [-5.176, 6.502, 13.765], [5.38, 8.351, 13.739], [1.354, 8.971, 13.733], [-2.664, 9.588, 13.727], [-6.68, 10.204, 13.744], [-10.699, 10.815, 13.777], [-3.666, 2.788, 13.772], [-0.139, 12.667, 13.735], [-4.152, 13.292, 13.725], [-8.177, 13.912, 13.751], [-9.189, 7.114, 13.747], [-5.669, 16.986, 13.738], [-1.817, 1.386, 12.405], [0.686, 4.457, 12.432], [-3.326, 5.073, 12.425], [-7.338, 5.697, 12.396], [3.199, 7.538, 12.4], [-0.824, 8.15, 12.386], [-4.842, 8.774, 12.379], [-8.86, 9.4, 12.398], [-12.876, 10.026, 12.414], [1.709, 11.248, 12.38], [-2.31, 11.861, 12.367], [-6.34, 12.482, 12.378], [-10.37, 13.1, 12.409], [-3.82, 15.573, 12.38], [-7.847, 16.187, 12.39], [0.0, 0.0, 9.889], [2.512, 3.085, 9.889], [-1.507, 3.702, 9.889], [-5.527, 4.319, 9.889], [5.024, 6.17, 9.889], [1.005, 6.788, 9.889], [-3.015, 7.405, 9.889], [-7.034, 8.022, 9.889], [-11.054, 8.639, 9.889], [3.517, 9.873, 9.889], [-0.502, 10.49, 9.889], [-4.522, 11.107, 9.889], [-8.542, 11.724, 9.889], [-2.01, 14.192, 9.889], [-6.029, 14.809, 9.889], [0.335, 2.262, 8.531], [2.847, 5.348, 8.531], [-1.172, 5.965, 8.531], [-5.192, 6.582, 8.531], [5.359, 8.433, 8.531], [1.34, 9.05, 8.531], [-2.68, 9.667, 8.531], [-6.699, 10.284, 8.531], [-10.719, 10.901, 8.531], [-3.685, 2.88, 8.531], [-0.168, 12.752, 8.531], [-4.187, 13.369, 8.531], [-8.206, 13.986, 8.531], [-9.211, 7.199, 8.531], [-5.694, 17.072, 8.531], [-1.842, 1.44, 7.132], [0.67, 4.525, 7.132], [-3.35, 5.142, 7.132], [-7.369, 5.759, 7.132], [3.182, 7.61, 7.132], [-0.837, 8.227, 7.132], [-4.857, 8.844, 7.132], [-8.876, 9.461, 7.132], [-12.896, 10.078, 7.132], [1.675, 11.313, 7.132], [-2.345, 11.93, 7.132], [-6.364, 12.547, 7.132], [-10.384, 13.164, 7.132], [-3.852, 15.632, 7.132], [-7.872, 16.249, 7.132]]}}, {"contact_thickness": "2 layers", "contact_strains": [0.0414, -0.0177], "area_A2": 174.39, "weight": 0.428, "values": {"electron_barrier_eV": 1.265, "hole_barrier_eV": 0.605, "work_function_of_slab_underside_eV": 4.787, "vacuum_level_change_on_adding_sheet_eV": -0.163, "rigid_work_of_separation_J_per_m2": 0.389, "spacing_between_outer_planes_A": 3.203}, "largest_force_eV_per_A": 0.011, "structure_from_learned_potential": {"cell_A": [[-7.537, 9.256, 0.0], [-11.305, -9.256, 0.0], [0.0, 0.0, 27.853]], "symbols": ["Ge", "Ge", "Se", "Se", "Ge", "Ge", "Se", "Se", "Ge", "Ge", "Se", "Se", "Ge", "Ge", "Se", "Se", "Ge", "Ge", "Se", "Se", "Ge", "Ge", "Se", "Se", "Ge", "Ge", "Se", "Se", "Ge", "Ge", "Se", "Se", "Ge", "Ge", "Se", "Se", "Ge", "Ge", "Se", "Se", "Te", "Te", "Te", "Te", "Te", "Te", "Te", "Te", "Te", "Te", "Te", "Te", "Pd", "Pd", "Pd", "Pd", "Pd", "Pd", "Pd", "Pd", "Pd", "Pd", "Pd", "Pd", "Te", "Te", "Te", "Te", "Te", "Te", "Te", "Te", "Te", "Te", "Te", "Te", "Te", "Te", "Te", "Te", "Te", "Te", "Te", "Te", "Te", "Te", "Te", "Te", "Pd", "Pd", "Pd", "Pd", "Pd", "Pd", "Pd", "Pd", "Pd", "Pd", "Pd", "Pd", "Te", "Te", "Te", "Te", "Te", "Te", "Te", "Te", "Te", "Te", "Te", "Te"], "positions_A": [[-21.26, 7.424, 18.117], [-19.402, 9.774, 20.788], [-21.294, 8.067, 20.586], [-19.43, 10.339, 18.318], [-17.498, 2.976, 18.236], [-15.593, 5.23, 20.763], [-17.494, 3.5, 20.729], [-15.631, 5.716, 18.26], [-17.524, 7.439, 18.102], [-15.627, 9.803, 20.705], [-17.504, 8.059, 20.561], [-15.639, 10.366, 18.23], [-17.546, 12.061, 18.036], [-15.618, 14.43, 20.726], [-17.5, 12.718, 20.5], [-15.577, 14.997, 18.24], [-13.74, 2.857, 18.141], [-11.815, 5.213, 20.672], [-13.712, 3.492, 20.585], [-11.83, 5.765, 18.18], [-13.75, 7.471, 18.025], [-11.859, 9.842, 20.657], [-13.726, 8.098, 20.484], [-11.849, 10.463, 18.191], [-13.778, 12.139, 18.086], [-11.874, 14.421, 20.834], [-13.751, 12.698, 20.601], [-11.829, 14.935, 18.34], [-9.932, 7.483, 18.011], [-8.094, 9.844, 20.691], [-9.966, 8.126, 20.471], [-8.09, 10.517, 18.233], [-9.99, 12.234, 18.187], [-8.098, 14.46, 20.853], [-9.977, 12.716, 20.723], [-8.091, 14.934, 18.348], [-6.144, 7.443, 18.062], [-4.336, 9.797, 20.786], [-6.218, 8.105, 20.529], [-4.355, 10.441, 18.327], [-5.843, -4.767, 14.907], [-9.904, -5.566, 14.966], [-0.172, -0.183, 14.899], [-4.254, -0.919, 14.916], [-8.326, -1.646, 14.934], [-12.427, -2.4, 14.942], [-2.689, 2.948, 14.968], [-6.774, 2.204, 14.922], [-10.842, 1.436, 14.886], [-14.921, 0.618, 14.881], [-5.242, 6.07, 14.913], [-9.326, 5.265, 14.89], [-6.103, -2.415, 13.576], [-10.178, -3.19, 13.636], [-11.756, -7.056, 13.618], [-4.529, 1.445, 13.607], [-8.609, 0.676, 13.574], [-12.691, -0.104, 13.556], [-14.268, -3.95, 13.636], [-7.061, 4.535, 13.58], [-11.148, 3.758, 13.545], [-15.217, 2.973, 13.578], [-16.784, -0.88, 13.539], [-9.566, 7.603, 13.546], [-7.962, -3.934, 12.264], [-12.028, -4.702, 12.298], [-2.299, 0.711, 12.252], [-6.368, -0.064, 12.243], [-10.446, -0.868, 12.246], [-14.534, -1.638, 12.235], [-4.803, 3.79, 12.271], [-8.902, 3.009, 12.226], [-12.996, 2.23, 12.216], [-17.075, 1.473, 12.237], [-7.329, 6.859, 12.218], [-11.422, 6.094, 12.22], [-5.652, -4.628, 9.685], [-9.735, -5.399, 9.685], [0.0, 0.0, 9.685], [-4.082, -0.771, 9.685], [-8.165, -1.543, 9.685], [-12.247, -2.314, 9.685], [-2.512, 3.085, 9.685], [-6.594, 2.314, 9.685], [-10.677, 1.543, 9.685], [-14.759, 0.771, 9.685], [-5.024, 6.17, 9.685], [-9.107, 5.399, 9.685], [-5.966, -2.314, 8.353], [-10.049, -3.085, 8.353], [-11.619, -6.942, 8.353], [-4.396, 1.543, 8.353], [-8.479, 0.771, 8.353], [-12.561, 0.0, 8.353], [-14.131, -3.857, 8.353], [-6.909, 4.628, 8.353], [-10.991, 3.857, 8.353], [-15.073, 3.085, 8.353], [-16.643, -0.771, 8.353], [-9.421, 7.713, 8.353], [-7.851, -3.857, 7.0], [-11.933, -4.628, 7.0], [-2.198, 0.771, 7.0], [-6.28, 0.0, 7.0], [-10.363, -0.771, 7.0], [-14.445, -1.543, 7.0], [-4.71, 3.857, 7.0], [-8.793, 3.085, 7.0], [-12.875, 2.314, 7.0], [-16.957, 1.543, 7.0], [-7.223, 6.942, 7.0], [-11.305, 6.17, 7.0]]}, "structure_after_dft": {"cell_A": [[-7.537, 9.256, 0.0], [-11.305, -9.256, 0.0], [0.0, 0.0, 27.853]], "symbols": ["Ge", "Ge", "Se", "Se", "Ge", "Ge", "Se", "Se", "Ge", "Ge", "Se", "Se", "Ge", "Ge", "Se", "Se", "Ge", "Ge", "Se", "Se", "Ge", "Ge", "Se", "Se", "Ge", "Ge", "Se", "Se", "Ge", "Ge", "Se", "Se", "Ge", "Ge", "Se", "Se", "Ge", "Ge", "Se", "Se", "Te", "Te", "Te", "Te", "Te", "Te", "Te", "Te", "Te", "Te", "Te", "Te", "Pd", "Pd", "Pd", "Pd", "Pd", "Pd", "Pd", "Pd", "Pd", "Pd", "Pd", "Pd", "Te", "Te", "Te", "Te", "Te", "Te", "Te", "Te", "Te", "Te", "Te", "Te", "Te", "Te", "Te", "Te", "Te", "Te", "Te", "Te", "Te", "Te", "Te", "Te", "Pd", "Pd", "Pd", "Pd", "Pd", "Pd", "Pd", "Pd", "Pd", "Pd", "Pd", "Pd", "Te", "Te", "Te", "Te", "Te", "Te", "Te", "Te", "Te", "Te", "Te", "Te"], "positions_A": [[-21.281, 7.414, 18.056], [-19.4, 9.771, 20.716], [-21.296, 8.065, 20.536], [-19.427, 10.33, 18.247], [-17.484, 2.952, 18.17], [-15.586, 5.247, 20.662], [-17.481, 3.522, 20.66], [-15.626, 5.737, 18.161], [-17.544, 7.437, 17.995], [-15.632, 9.807, 20.615], [-17.509, 8.064, 20.472], [-15.643, 10.351, 18.143], [-17.547, 12.052, 17.941], [-15.626, 14.418, 20.662], [-17.508, 12.719, 20.415], [-15.584, 15.017, 18.19], [-13.739, 2.839, 18.047], [-11.812, 5.222, 20.587], [-13.708, 3.514, 20.487], [-11.823, 5.794, 18.108], [-13.748, 7.495, 17.931], [-11.86, 9.856, 20.575], [-13.728, 8.114, 20.404], [-11.847, 10.447, 18.113], [-13.78, 12.125, 18.0], [-11.888, 14.404, 20.782], [-13.762, 12.687, 20.537], [-11.845, 14.938, 18.294], [-9.922, 7.516, 17.948], [-8.089, 9.848, 20.646], [-9.969, 8.14, 20.419], [-8.08, 10.496, 18.194], [-9.979, 12.217, 18.128], [-8.1, 14.461, 20.778], [-9.976, 12.719, 20.675], [-8.1, 14.934, 18.271], [-6.147, 7.456, 18.016], [-4.33, 9.793, 20.743], [-6.221, 8.106, 20.494], [-4.344, 10.418, 18.287], [-5.864, -4.797, 14.906], [-9.938, -5.576, 14.953], [-0.197, -0.202, 14.902], [-4.284, -0.952, 14.913], [-8.36, -1.681, 14.918], [-12.452, -2.438, 14.919], [-2.719, 2.92, 14.95], [-6.796, 2.17, 14.904], [-10.865, 1.4, 14.883], [-14.94, 0.597, 14.888], [-5.258, 6.03, 14.898], [-9.341, 5.228, 14.877], [-6.14, -2.454, 13.56], [-10.218, -3.221, 13.592], [-11.793, -7.09, 13.597], [-4.57, 1.403, 13.578], [-8.651, 0.639, 13.547], [-12.731, -0.133, 13.538], [-14.305, -3.985, 13.593], [-7.094, 4.499, 13.551], [-11.18, 3.721, 13.534], [-15.251, 2.939, 13.572], [-16.82, -0.908, 13.54], [-9.6, 7.568, 13.543], [-8.01, -3.986, 12.259], [-12.081, -4.754, 12.277], [-2.356, 0.654, 12.254], [-6.434, -0.124, 12.233], [-10.512, -0.907, 12.227], [-14.595, -1.674, 12.238], [-4.858, 3.732, 12.247], [-8.957, 2.957, 12.217], [-13.047, 2.186, 12.217], [-17.123, 1.428, 12.242], [-7.382, 6.818, 12.228], [-11.473, 6.046, 12.224], [-5.652, -4.628, 9.77], [-9.735, -5.399, 9.77], [0.0, 0.0, 9.77], [-4.082, -0.771, 9.77], [-8.165, -1.543, 9.77], [-12.247, -2.314, 9.77], [-2.512, 3.085, 9.77], [-6.594, 2.314, 9.77], [-10.677, 1.543, 9.77], [-14.759, 0.771, 9.77], [-5.024, 6.17, 9.77], [-9.107, 5.399, 9.77], [-5.966, -2.314, 8.447], [-10.049, -3.085, 8.447], [-11.619, -6.942, 8.447], [-4.396, 1.543, 8.447], [-8.479, 0.771, 8.447], [-12.561, 0.0, 8.447], [-14.131, -3.857, 8.447], [-6.909, 4.628, 8.447], [-10.991, 3.857, 8.447], [-15.073, 3.085, 8.447], [-16.643, -0.771, 8.447], [-9.421, 7.713, 8.447], [-7.851, -3.857, 7.099], [-11.933, -4.628, 7.099], [-2.198, 0.771, 7.099], [-6.28, 0.0, 7.099], [-10.363, -0.771, 7.099], [-14.445, -1.543, 7.099], [-4.71, 3.857, 7.099], [-8.793, 3.085, 7.099], [-12.875, 2.314, 7.099], [-16.957, 1.543, 7.099], [-7.223, 6.942, 7.099], [-11.305, 6.17, 7.099]]}}], "run_times": ["starting structure from the learned potential PET-MAD, 2 runs (112 to 138 atoms): 28 to 36 s each on 16 vCPUs (AMD EPYC).", "r²SCAN+rVV10 relaxation in our DFT code, 2 runs (112 to 138 atoms): 502 to 1,439 s each on 60 vCPUs (AMD EPYC).", "r²SCAN+rVV10 single point in our DFT code, 2 runs (112 to 138 atoms): 220 to 393 s each on 60 vCPUs (AMD EPYC).", "r²SCAN+rVV10 single points on the whole and its two parts in our DFT code, 2 runs (112 to 138 atoms): 277 to 460 s each on 60 vCPUs (AMD EPYC, Intel Xeon)."]}